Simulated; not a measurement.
{"formula": "SrBi2Nb2O9", "space_group": "Cmc2_1", "property": "the gap and the moments in a hybrid functional", "method": {"name": "a hybrid functional, starting from the crystal as relaxed in r²SCAN", "program": "dft", "settings": {"hybrid": "B3LYP"}, "run_in": "B3LYP", "as_run": ["The DFT code calculated the crystal as relaxed in r²SCAN, with no atom moved, in B3LYP, which has 20% exact exchange at every range, with parameters fitted to molecules."], "in_general": "Bands and any moments are made self-consistent in the hybrid from the ground state's magnetic order, with atoms held and without spin–orbit coupling. The less a crystal screens, the more exact exchange it needs. In our tests against 125 nonmagnetic solids' measured gaps, HSE06 was mostly nearer where PBE0 gave under 5 eV, which averaged 0.5 too wide. PBE0 was nearer above. Beyond 6.5 eV both fell short. The DFT code gives the levels and the moments, and our own scripts find the band edges among them.", "caveats": ["Spin–orbit coupling, which is left out, may narrow this gap. In our tests on 266 insulators with bismuth, pooled over methods from PBE and r²SCAN to hybrids and G₀W₀, it took 0.45 eV off the gap in the median, and up to 1.7."]}, "notes": ["The DFT code calculated the crystal as relaxed in r²SCAN, with no atom moved, in B3LYP, which has 20% exact exchange at every range, with parameters fitted to molecules."], "structure": {"cell": {"a": 24.981, "b": 5.573, "c": 5.591}, "sites": [["Sr", "4a", 0, 0.25, 0], ["Bi", "8b", 0.1998, 0.2188, 0.078], ["Nb", "8b", 0.0835, 0.2504, 0.4966], ["O", "4a", 0, 0.297, 0.4636], ["O", "8b", 0.0675, 0.0188, 0.7378], ["O", "8b", 0.0847, 0.4754, 0.1987], ["O", "8b", 0.1567, 0.1833, 0.4613], ["O", "8b", 0.2501, 0.479, 0.2829]], "relaxed_in": "r²SCAN", "starting_structure": "a calculated one from the Materials Project"}, "values": {"band_gap_by_B3LYP_in_eV": 4.02}, "notes_on_the_results": {"notes": ["Band gap (B3LYP): 4.02 eV, direct, at the zone-boundary point k = (1, 0, 0). Spin–orbit coupling, which is left out, may narrow this gap. In our tests on 266 insulators with bismuth, pooled over methods from PBE and r²SCAN to hybrids and G₀W₀, it took 0.45 eV off the gap in the median, and up to 1.7. r²SCAN's own gap is 2.82 eV, and direct. Here k is in the reciprocal axes of the conventional cell."]}, "run_times": {"this_calculation": ["B3LYP single point with band energies (28 atoms, 36 k-points, bands at 3 k-points): 65 s on 16 vCPUs (AMD EPYC)."]}}